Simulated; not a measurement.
{"formula": "La2PdSi", "space_group": "Amm2", "property": "Bader charges", "method": {"name": "r²SCAN, with Bader's analysis of the density", "program": "our DFT code", "known_error": "In our tests on over 100 crystals, our DFT code's and VASP's mean charges of an element differed by 0.01 e in the median, and by about 0.3 e at most, in perchlorates, where our DFT code's match a calculation with all the electrons."}, "notes": ["A Bader charge is not an oxidation state: in a salt it's usually smaller, and in an alloy it also counts how the atoms share the space.", "Our own script averages the atoms' charges, and gives any maximum of the density on a bond between two like atoms of a non-metal or metalloid to those atoms.", "Electrons between the atoms, as in an electride, count as an atom's unless the density has a maximum there."], "caution": "The crystal's structure or ground state is in some doubt; see the notes after the results.", "structure": {"cell": {"a": 4.377, "b": 4.259, "c": 11.287}, "sites": [["La", "2a", 0, 0, 0], ["La", "2b", 0.5, 0, 0.2743], ["Pd", "2a", 0, 0, 0.7064], ["Si", "2b", 0.5, 0, 0.566]], "relaxed_in": "r²SCAN", "starting_structure": "a calculated one from the Alexandria database"}, "values": {"mean_charges_e": {"La": 1.37, "Pd": -1.38, "Si": -1.37}, "mean_basin_volumes_Å3": {"La": 24.6, "Pd": 28.1, "Si": 28.0}}, "ground_state": {"method": "r²SCAN", "program": "our DFT code", "energy_above_hull_meV_per_atom": 25, "magnetic_order": "none"}, "notes_on_the_results": {"notes": ["The remaining notes are on the crystal's structure and ground state.", "Learned potentials relaxed some other structures of this formula and put them higher, and DFT didn't calculate them, so one may still be lower."]}, "run_times": {"this_property": ["Our DFT code, r²SCAN single point with Bader charges (4 atoms, 2,112 k-points): 51 s on 4 vCPUs (AMD EPYC)."]}}